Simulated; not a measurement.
{"formula": "CsTbCdSe3", "space_group": "Cmcm", "property": "an insulator's quasiparticle gap, as photoemission measures it", "method": {"name": "a repeat of G₀W₀, starting from the crystal as relaxed in r²SCAN+rVV10", "program": "Our DFT code for the ground state", "settings": {"start": "r²SCAN"}, "as_run": ["VASP couldn't repeat G₀W₀ from r²SCAN. VASP has no PAW file for GW of Tb."], "the_first_calculation_in_general": "One step of many-body perturbation theory corrects a starting functional's band edges for screened exchange and correlation. Excitons, phonons and spin–orbit coupling, which usually lower absorption edges, are left out. Started from r²SCAN it averaged 0.1 eV above 24 simple solids' measured gaps, and started from HSE06 0.3, scattering by 0.2. From r²SCAN, shallow filled d levels left gaps too narrow, by 1.4 eV in CuCl and 0.5 in ZnO, probably partly because our basis is incomplete. Our DFT code calculates the quasiparticle levels. Our own scripts extrapolate them in plane waves and k-points, interpolate the corrections onto the crystal's denser bands, and for heavy atoms may estimate spin–orbit coupling from its effect in r²SCAN.", "caveats": ["Our PAW files hold the 4f electrons of Tb in the core, as those of a trivalent ion, so its 4f moments and levels are left out unless a method treats that shell by name."]}, "structure": {"cell": {"a": 4.254, "b": 15.818, "c": 11.094}, "sites": [["Cs", "4c", 0, 0.257, 0.25], ["Tb", "4a", 0, 0, 0], ["Cd", "4c", 0, 0.5427, 0.25], ["Se", "4c", 0, 0.9405, 0.25], ["Se", "8f", 0, 0.3787, 0.5449]], "relaxed_in": "r²SCAN+rVV10", "starting_structure": "a measured one from the Crystallography Open Database"}, "values": {}, "notes_on_the_results": {"notes": ["VASP couldn't repeat G₀W₀ from r²SCAN. VASP has no PAW file for GW of Tb."]}}